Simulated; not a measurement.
{"formula": "Ba3In2WO9", "space_group": "P-3m1", "property": "refractive index and optical absorption", "method": {"name": "r²SCAN by independent particles, moved to HSE06's gap, without excitons, local fields, phonons or spin–orbit coupling", "program": "dft", "known_error": "In our tests on 54 crystals with direct gaps over 1.2 eV, it missed the refractive index measured below the gap by 3% on average, while Abbe numbers were about a quarter too high, and absorption near the edge was often only half the measured."}, "notes": ["If p, d or f levels of W form a band edge, spin–orbit coupling mixes them, which can brighten a weak or forbidden transition, though not one that parity forbids, and can shrink the spread between polarisations.", "The onsets share the error of HSE06's gap. In our tests on 25 oxides of early transition metals to which it gave 2 to 4 eV, HSE06 missed the measured gap, mostly an edge of absorption, by 0.4 eV on average, and was usually too wide.", "The remaining notes are on the crystal's structure and ground state.", "The gap in r²SCAN is typically 20 to 30% too narrow, by our tests."], "caution": "Some of these results are doubtful; see the notes after them.", "values": {"refractive_index_at_long_wavelengths": 2.07, "electronic_permittivity": 4.3, "refractive_index_at_589_nm": 2.13, "refractive_index_at_589_nm_by_polarisation": {"across c": 2.12, "along c": 2.13}, "birefringence_at_long_wavelengths": 0.005, "birefringence_at_589_nm": 0.004, "abbe_number": 28, "onset_of_direct_absorption_at_1_per_μm_eV": 3.96, "onset_above_band_gap_eV": 0.09, "onset_of_direct_absorption_at_10_per_μm_eV": 4.89, "direct_absorption_at_589_nm_per_μm": 0, "efficiency_of_an_ideal_solar_cell_0.5_μm_thick_by_direct_absorption_percent": 0.1}, "structure": {"cell": {"a": 5.891, "c": 7.215}, "sites": [["Ba", "1a", 0, 0, 0], ["Ba", "2d", "1/3", "2/3", 0.3129], ["In", "2d", "1/3", "2/3", 0.8325], ["W", "1b", 0, 0, 0.5], ["O", "3e", 0.5, 0, 0], ["O", "6i", 0.1552, 0.8448, 0.6522]], "relaxed_in": "r²SCAN", "starting_structure": "a calculated one from the Materials Project"}, "ground_state": {"method": "r²SCAN", "program": "dft", "energy_above_hull_meV_per_atom": 8, "magnetic_order": "none"}, "notes_on_the_results": {"notes": ["Every transition is moved up by 1.01 eV, which makes the least direct gap 3.89 eV, as in HSE06. The band gap in HSE06 is 3.87 eV, and without phonons nothing is absorbed between the two.", "The transition across r²SCAN's least direct gap, at Γ, is weak: its Kane energy 2|p|²/m is 0.11 eV, as a mean over polarisations (0.16 across c and 0.00 along c). That is summed over the 2 transitions within about 0.03 eV of the lowest. The first transition at that point whose mean Kane energy is 1 eV or more lies 0.93 eV higher.", "Some polarisation reaches 1 per μm at 3.95 eV, and at 4.18 eV all of them do, a spread of 0.23 eV. By axis, it is first reached at 3.95 eV across c and 4.18 eV along c.", "Up to 11 eV, the mean ε₂, smoothed by 0.1 eV, has peaks of 6.8 at 6.2 eV and 5.0 at 9.1 eV.", "Spin–orbit coupling, which is left out, narrows the least direct gap by 0.12 eV, and may move the onsets by as much.", "The remaining notes are on the crystal's structure and ground state.", "The crystal lies 8 meV per atom above another structure of this formula, one from the Materials Project in space group Immm."]}, "run_times": {"this_property": ["HSE06 single point with band energies (15 atoms, 4×4×4 k-mesh, bands at 3 k-points): 29 s on 16 vCPUs (AMD EPYC).", "r²SCAN single point with independent-particle optics (15 atoms, 100 k-points, 129 bands, k·p interpolation between the k-points): 46 s on 4 vCPUs (AMD EPYC).", "r²SCAN single point with independent-particle optics (15 atoms, 100 k-points, 1 k-point for the optics, 45 empty bands): 16 s on 4 vCPUs (AMD EPYC).", "Together these used 12 vCPU-minutes."]}}